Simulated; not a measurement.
{"formula": "OsP2", "space_group": "Pnnm", "property": "relaxed structure and ground state", "method": {"name": "SCAN", "program": "VASP 6.6.1", "in_general": "The crystal is relaxed with density functional theory in VASP, a plane-wave PAW code, using SCAN, a meta-GGA functional, with spin. DFT starts from a learned potential's guess (PET-MAD or PET-OMat) where that lies near the starting structure, and from the starting structure too where the guess goes far. A few collinear magnetic orders are tried wherever a moment survives, and the relaxation keeps the starting symmetry unless such an order lowers it. All this is at 0 K, for perfectly ordered crystals, without zero-point energy, spin–orbit coupling, a Hubbard U or long-range dispersion forces. VASP gives the energies, forces and stresses, and our own optimiser moves the atoms and the cell, with the stress corrected for the finite cutoff."}, "values": {"volume_Å3_per_atom": 14.55, "density_g_per_cm3": 9.59, "formation_energy_eV_per_atom": -0.576, "band_gap_eV": 0.98, "least_direct_gap_eV": 1.29, "magnetic_order": "none"}, "structure": {"cell": {"a": 5.069, "b": 5.88, "c": 2.929}, "sites": [["Os", "2a", 0, 0, 0], ["P", "4g", 0.1632, 0.3727, 0]], "relaxed_in": "SCAN", "starting_structure": "a measured one from the Crystallography Open Database", "before_relaxation": {"space_group": "Pnnm", "cell": {"a": 5.101, "b": 5.902, "c": 2.918}, "sites": [["Os", "2a", 0, 0, 0], ["P", "4g", 0.1634, 0.3723, 0]]}}, "measured": ["Measured at an unlisted temperature: a = 5.101 Å, b = 5.902 Å and c = 2.918 Å (Acta Chemica Scandinavica A 31, 253, 1977; COD 9009916). The relaxed volume is 0.6% smaller. In the measured cell, the relaxed fractional coordinates put every atom within 0.01 Å of its measured place."], "notes_on_the_results": {"notes": ["Relaxed OsP₂: space group Pnnm, 6 atoms in the primitive cell, 14.55 Å³ per atom, 9.59 g/cm³", "Neighbours: Os has 6 P (2 at 2.34 and 4 at 2.37 Å) and 2 Os at 2.93 Å [OsP₆ octahedron, angles 76 to 104°]. P has 1 P at 2.23 Å and 3 Os (1 at 2.34 and 2 at 2.37 Å).", "Formation energy: −0.576 eV per atom, from hcp Os (space group P6_3/mmc) and black P (space group Cmce; measured enthalpies start from red P or else from white P, which lies higher).", "Magnetism: no moments survive from a start with parallel spins.", "Band gap (SCAN): 0.98 eV, indirect, from a point near k = (0, 0.37, 0.18) to a point near k = (0, 0, 0.14). The least direct gap is 1.29 eV, at a point near k = (0, 0, 0.04). Here k is in the reciprocal axes of the conventional cell."]}, "run_times": {"this_calculation": ["The learned potential PET-MAD, first guess at the structure, which DFT may not use (6 atoms): 11 s on 4 vCPUs (AMD EPYC).", "VASP, SCAN single point, 2 runs (6 atoms): 39 s (60 k-points, spin-polarised, light settings) and 47 s (224 k-points) on 4 vCPUs (Intel Xeon).", "The learned potential PET-OMat, finite-difference Hessian to precondition DFT's relaxation, 2 runs (6 atoms): 10 to 12 s each on 4 vCPUs.", "VASP, SCAN relaxation, 2 runs (6 atoms): 1.9 min (60 k-points, 4 steps) and 2.1 min (224 k-points, 3 steps) on 4 vCPUs (Intel Xeon).", "VASP, SCAN single point with band energies (6 atoms, 108 k-points, bands at 245 k-points): 3.7 min on 4 vCPUs (Intel Xeon).", "Together these used 39 vCPU-minutes."]}}